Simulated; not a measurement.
{"formula": "ThPtGa", "space_group": "P-62m", "property": "dilute substitutional solute", "of": {"solute": "Sb"}, "method": {"name": "r²SCAN supercell, relaxed in a fixed cell and corrected for its strain", "program": "dft", "known_error": "In pure non-magnetic metals, plain r²SCAN missed 22 measured heats of solution by 0.13 eV on average and up to 0.5, 32 changes of volume by 0.6 Å³ and up to 3.8, with transition metals' the worst, and 18 bindings with a vacancy by 0.07 eV and up to 0.2, and all three heats at saturation were 0.3 to 0.7 eV too high; no compound was checked."}, "notes": ["One atom of Sb took the place of one of Ga or Pt or Th in a supercell of 54 atoms that repeats every 11.0 Å, and the atoms were relaxed in the fixed cell. Each of four unlike sites was calculated.", "An element's sites are numbered in the order in which the structure lists them.", "The values leave out spin–orbit coupling."], "caution": "The crystal's structure or ground state is in some doubt; see the notes after the results.", "structure": {"cell": {"a": 7.347, "c": 4.092}, "sites": [["Th", "3f", 0.4146, 0, 0], ["Pt", "1a", 0, 0, 0], ["Pt", "2d", "1/3", "2/3", 0.5], ["Ga", "3g", 0.7609, 0, 0.5]], "relaxed_in": "r²SCAN", "starting_structure": "a calculated one from the Materials Project"}, "values": {"replaces": "Ga", "heat_of_solution_from_its_element_eV": -0.4, "chemical_potential_of_the_replaced_atom_for_that_heat_from_its_element_eV": -0.79, "heat_of_solution_at_saturation_eV": 0.82, "change_of_volume_Å3_per_solute_atom": 8.8}, "ground_state": {"method": "r²SCAN", "program": "dft", "energy_above_hull_meV_per_atom": 0, "magnetic_order": "none"}, "notes_on_the_results": {"notes": ["Its heat of solution on Ga is −0.40 eV, counted from rhombohedral Sb (space group R-3m), so dissolving it gives off heat. That is for the growth of the host that favours the solute most, with a chemical potential, counted from the element at 0 K, of −0.79 eV for Ga, in equilibrium with solid ThPt from the Materials Project. The heat would be 0.36 eV on Pt2, 0.83 eV on Th and 1.32 eV on Pt1, in the growth that favours each. So those differences needn't be site preferences. The Sb prefers the site of Ga to that of Pt2 by 0.77 eV where the host is grown poorest in Ga or Pt or Th. At saturation the heat on Ga is 0.82 eV, with chemical potentials, counted from the elements at 0 K, of −1.22 eV for Sb and −0.79 eV for Ga, in equilibrium with solid ThPt from the Materials Project and solid Th₃Pt₃Sb₄ (structure by analogy). That heat depends on how stable solid Th₃Pt₃Sb₄ really is, for which only a predicted structure was used. The higher the heat at saturation, the less dissolves.", "With the Sb on Ga, relaxing moves the nearest atoms: 4 Pt by 0.08 Å outwards on average; 2 Ga by 0.08 Å outwards. The Sb ends 0.03 Å off the site, and as nearest neighbours has 4 Pt at 2.78 to 2.93 Å, 2 Ga at 3.14 Å and 2 Th at 3.33 Å. By the cell's stress and the host's bulk modulus, each atom of Sb would swell the crystal by 8.8 Å³, or 41% of a mean atom's volume. For the fixed cell's strain, 0.02 eV has been taken off its energy there. This state has no moments, and no run started with one on the solute.", "On Pt2 the Sb would change the volume by +15.4 Å³, and has 3 Ga at 3.03 Å and 6 Th at 3.13 Å. On Th it would change the volume by −4.9 Å³, and has 5 Pt at 2.79 to 3.10 Å and 6 Ga at 3.21 to 3.46 Å. On Pt1 it would change the volume by +16.5 Å³, and has 6 Ga at 2.87 Å and 3 Th at 3.16 Å.", "No site between the atoms was calculated. Each cell was relaxed again after the Sb had been pushed 0.3 Å off its place, so that no symmetry could hold it. That gained no more than 0.02 eV. A lower form may still have been missed. Zero-point motion and the entropy of vibrations are left out.", "The remaining notes are on the crystal's structure and ground state.", "Learned potentials relaxed some other structures of this formula and put them higher, and DFT didn't calculate them, so one may still be lower."]}, "run_times": {"this_property": ["Choice of a supercell: 2 s on 16 vCPUs (AMD EPYC).", "r²SCAN single point, 11 runs: from 82 s (9 atoms, 1,050 k-points) to 7.5 min (54 atoms, 175 k-points) on 16 vCPUs (Intel Xeon), summing to 42 min.", "r²SCAN relaxation in a fixed cell, 12 runs (54 atoms, 3×3×3 k-mesh): from 65 s (6 steps) to 4.0 min (7 steps) on 16 vCPUs (Intel Xeon), summing to 28 min.", "Together these used 19 vCPU-hours.", "Its runs, timed or not, include those on the perfect crystal, but not any shared ones behind its elements' energies and its competing phases."]}}